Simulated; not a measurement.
{"formula": "CuMg2AlSe4", "space_group": "I-42m", "property": "point defect", "of": {"defect": "Be on Al's site"}, "method": {"name": "r²SCAN supercell at one k-point, searched from several starting structures in PBEsol, corrected for its size, and set against HSE06's band edges", "program": "VASP 6.6.1, with our DFT code for the band edges and the permittivity, and pydefect 0.10.1 for the correction", "known_error": "Twenty-four acceptors' levels were 0.26 eV from measured ones on average, and mostly too deep; formation energies were 0.5 eV off for Schottky and Frenkel pairs, nearly all in halides, and a like calculation of neutral oxygen vacancies was 0.8 eV off."}, "notes": ["Charges from +1 to −1 were calculated, in a supercell of 48 atoms whose images lie 10.8 Å apart. There, at one mean-value k-point, away from Γ, VASP relaxed nine defect structures with PBEsol, and then, with r²SCAN, the best at each charge that the defect held. A relaxation stops, often at its first step in the second functional, once it is predicted to gain under 4 meV more in the first or 8 meV in the second, and that gain is counted. One that runs out of steps may have up to 50 meV left. The size correction (after Kumagai and Oba) uses a static permittivity of 7.5 to 7.7 by axis.", "The remaining notes are on the crystal's structure and ground state.", "r²SCAN puts Cu's and Ag's filled d levels too high, so such a compound's gap is typically 0.6 to 1.1 eV too narrow, and can close."], "caution": "Some of these results are doubtful; see the notes after them.", "structure": {"cell": {"a": 5.767, "c": 11.493}, "sites": [["Cu", "2a", 0, 0, 0], ["Mg", "4d", 0, 0.5, 0.25], ["Al", "2b", 0, 0, 0.5], ["Se", "8i", 0.2457, 0.2457, 0.3844]], "relaxed_in": "r²SCAN", "starting_structure": "a calculated one from the Alexandria database"}, "values": {"host_band_gap_eV": 2.72, "stable_charges": [0, -1], "transition_levels": [{"charges": "0/-1", "above_valence_band_eV": 0.91, "below_conduction_band_eV": 1.81}], "formation_energy_with_fermi_level_at_valence_band_top_eV": {"0": 0.78, "-1": 1.69}, "formation_energy_with_fermi_level_in_mid_gap_eV": 0.33, "growth_for_these_energies": {"favours_the_defect": "most", "chemical_potentials_from_elements_at_0_K_eV": {"Be": -1.82, "Al": -2.53}, "in_equilibrium_with": ["the phases into which the crystal would decompose, in its place", "solid CuAlSe₂ from the Materials Project", "solid BeSe from the Materials Project", "solid Cu₂AlSe₃ from OQMD"]}, "unpaired_electrons": {"0": 1, "-1": 0}}, "ground_state": {"method": "r²SCAN", "program": "our DFT code", "energy_above_hull_meV_per_atom": 18, "magnetic_order": "none"}, "notes_on_the_results": {"notes": ["Aligned by the mean electrostatic potential, HSE06's valence-band top lies 0.74 eV below r²SCAN's, and its conduction-band bottom 0.04 eV above r²SCAN's, whose gap is 1.94 eV with the supercell's settings. Unless it is said below, a deep level stays put while those edges move, so its depth changes by that edge's shift.", "At a charge of −1, it has 4 Se at 2.26 Å, where Al had 4 Se at 2.40 Å. At a charge of 0, with one unpaired electron and 60% of the atoms' spin on four Cu, it has 4 Se at 2.27 Å, where Al had 4 Se at 2.40 Å.", "These energies put the crystal 18 meV per atom above its competing phases of other formulas, which is within the functional's error, so it is taken as level with them, which narrows the chemical potentials' range or fixes them.", "The following capture's numbers are only for information, and aren't settled, since its level may in truth be shallow. At a charge of 0 the defect can capture an electron from the conduction-band bottom, which frees 1.81 eV. The atoms then move, by 0.6 amu^½ Å in mass-weighted distance, and give 0.09 eV to phonons, so the emission peaks at 1.72 eV. Of that relaxation, 0.07 eV is the correction for the cell's size, mostly for the ions' polarisation beyond it. The motion and its forces are only those within the cell. They relax too little within the cell for the phonons' energy to be told from noise, but by a classical estimate the band is 0.16 eV wide at half its height at 300 K. As it came, that energy is 35 meV, for a Huang–Rhys factor of 2.5, which is only for information. The two states' parabolas cross 8.7 eV up, which is the classical barrier to capture without light. Any error in HSE06's gap passes into these energies.", "With the Fermi level less than 1.02 eV below the conduction-band bottom its energy is below zero, so it would form until it had pushed the Fermi level back.", "The depth of the level (0/−1) is nearly all the valence-band top's move to HSE06's and the size correction, so it may in truth be shallow. Only the nearest neighbours are listed, so longer bonds may be left out. HSE06 often makes so wide a gap too narrow, by a few tenths of an eV or, in the widest, by over 2 eV, so levels may lie further from one edge or both than is given, and one just inside the true gap may be missed. The edges' error also passes into the formation energies of charged states, and of those with a shallow or localised carrier."]}, "run_times": {"this_property": ["Our DFT code, r²SCAN single point (8 atoms, 75 k-points): 10 s on 4 vCPUs (AMD EPYC).", "Our DFT code, HSE06 single point with band energies (8 atoms, 75 k-points, bands at 2 k-points): 40 s on 16 vCPUs (AMD EPYC).", "Our DFT code, r²SCAN single point with band energies (8 atoms, 5×5×5 k-mesh, bands at 4 k-points): 11 s on 4 vCPUs (AMD EPYC).", "Our DFT code, r²SCAN DFPT Γ-point phonons, permittivity and Born charges with their ground state (8 atoms, 75 k-points, further k-points of its own for the field's response): 34 s on 16 vCPUs (AMD EPYC).", "pydefect, finite-size charge corrections, 18 runs: 2 to 4 s each on 4 vCPUs, summing to 41 s.", "Its runs, timed or not, include those on the perfect crystal, and any on an element, but not those behind its hull of competing phases."]}}